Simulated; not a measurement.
{"title": "Solution and diffusion of Ar in amorphous MoN", "host": "amorphous MoN", "guest": "Ar", "method": "Plane-wave PAW DFT in VASP 6.6.1, as means over periodic cells of 100 to 120 atoms that learned potentials quenched. The learned potential PET-MAD-S 1.6 mapped the guest's sites and hops. r²SCAN chose among them, and relaxed the lowest site and the highest saddle. PBEsol and RPBE are single points on those structures, scaled to their own volumes of the host, and may themselves prefer others. The searches, relaxations and vibrations used 400 eV, the k-point (¼, ¼, ¼), Gaussian smearing of 0.15 eV and, for most elements, cheaper PAW files. The final single points used 500 eV, a shifted 2×2×2 mesh and smearing of 0.1 eV, extrapolated to none, with the files N_GW_new, Ar_GW, Mo_sv. Atoms were moved without spin. r²SCAN's final run was repeated from starting moments for the glass alone, and for another structure if that or a rough test of its own gained over 0.01 eV. The lower counts, and the other methods have no spin. r²SCAN favours moments, so a few μB in a cell needn't mean that the real glass is magnetic. The potential's own forces on the glass alone were subtracted from it, and we added weak springs against the glass's rearrangements, which it puts too low. Sites and tops were ranked by DFT's single points, less the potential's estimate of their further relaxation, and it also chose the steps of DFT's relaxations. The highest saddle was converged on DFT's forces, has a negative curvature along its mode, and was relaxed to both sides. The energies of the other sites and tops are r²SCAN's single points at structures that the potential relaxed, and so are too high, and can lie over the converged saddle. The chain's neighbours and jumps are all the potential's, and its sample of places is spread evenly over the potential's ranking.", "lab_check": "This sort of case hasn't been checked against measurements. For H in metallic glasses, the same calculation mostly gave barriers that were too high, by 30 to 80%, and too low a D.", "known_errors": "Six cells with H, O or F were repeated in r²SCAN in four ways: on a 3×3×3 mesh, at 600 eV with more exact PAW files, relaxed on the final settings, and in a second program (our DFT code). The activation energy of diffusion moved by at most 0.08 eV or 6%, and the solution energy by at most 0.03 eV or 14% for H, and 0.11 eV or 3% for O and F. The search can err by more. A harder map, from another seed, changed neither energy in three cells with H. In six with O or F it left the solution energy alone, and changed the activation energy by −7 to +3%, or once by −13% through a fall of the glass's own. In three with Cl it moved the solution energy by −0.9 to +0.2 eV (up to 70%), and the activation energy by −8 to +39%. Relaxing four more sites in DFT gave a lower total energy in 2 of 12 cells with O or F, by 8 and 24% of the activation energy, perhaps through falls of the glass's own. No other guest had these tests. They came before a further search, with the guest in each host atom's place, which a cell names if it had it. Between the cells of one glass, the activation energy of diffusion has a standard deviation of about 15%. The solution energy's is 0.06 eV for H in alloys and 0.2 eV in nitrides and carbides (of a typical 0.4 eV), 0.2 to 0.3 eV for N, O and F (about 10%), 0.3 to 0.4 eV for B, C and Cl (35 to 50%), and 0.2, 0.45 and 0.7 eV for He, S and Ar (about 20%). Br's is 0.7 eV, as large as its typical value. A smaller difference between two hosts may be chance.", "the_host": {"cells": "3 periodic cells with no surface, chosen from four or five for a low energy and no strong Bragg peak, though so small a cell can be partly ordered or demixed. Learned potentials quenched them from the melt (NEP89, under 1 GPa, at about 400 K/ps; PET-MAD-S 1.6 at about 200 K/ps), with springs to keep hot anions from pairing. The learned PET-MAD-S 1.6 annealed each briefly and kept whichever of 430 or more local disturbances, swaps of unlike atoms among them, lowered it, and r²SCAN relaxed it to about zero stress, in our DFT code, which also gave its density and modulus. Such a glass can still settle further, and a deposited film can be more porous, less pure or crystalline.", "atoms_in_a_cell": {"Mo": 56, "N": 56}, "density_g_cm3": 7.95, "rough_bulk_modulus_GPa": 240.0}, "definitions": "The guest is one added, neutral atom in a cell of fixed size. No atom is taken out, so a slow reaction with the film could end lower. Its solution energy is that of the lowest site found, over the glass and one atom's share of Ar gas, in the same method. The activation energy of permeation is that of the highest saddle on the lowest chain of hops found that repeats without end, in whichever direction is easiest, from the same zero, and can be negative. That of diffusion is the difference of the two. Both are for a dilute guest that has found the lowest site, with no pores, surfaces or other guests, and none of the three includes vibrations. A chain restores the glass once in each period, so any easier way that leaves it changed, as by trading places with its atoms, is missed. Sites at which the potential shows that the glass has had a fall of its own aren't used. Where DFT still finds that the glass's moves at the site or the saddle lower it without the guest, that energy counts from the lower glass. The guest's own damage can hide such a fall, and none is taken out of the total energies of the chain and the other places. Vibrations are the guest's own, harmonic, with the host held, and at the saddle the two highest count. All three can be real there, since the unstable mode also moves the host. A zero-point term is to be added to its energy. D can be off by several orders of magnitude, and by most when cold. It's the chain's mean squared jump times the quantum harmonic rate from the lowest site over the highest saddle, with no tunnelling, no other sites filled and no other saddles. Its mean over the cells is geometric. A partial volume comes from the rise in pressure and the host's rough bulk modulus, and so does the estimated change at a relaxed volume, which isn't included in any value. Neighbours are at most 15% farther than the nearest atom, or 28% once each distance is divided by the sum of the two covalent radii. atoms_near gives the x, y and z from the guest, in Å, of the atoms within 3.4 Å. Charges are Bader's.", "means_over_the_cells": {"solution_energy_eV": {"r²SCAN": 3.49, "PBEsol": 3.4, "RPBE": 3.89}, "activation_energy_of_permeation_eV": {"r²SCAN": 7.82, "PBEsol": 7.47, "RPBE": 7.89}, "activation_energy_of_diffusion_eV": {"r²SCAN": 5.06, "PBEsol": 4.87, "RPBE": 4.66}, "zero-point_terms_eV": {"r²SCAN": {"solution_energy": 0.04, "activation_energy_of_permeation": 0.04, "activation_energy_of_diffusion": 0.02}}, "log10_of_D_in_m²_per_s": {"25 °C": {"r²SCAN": -93.6, "PBEsol": -90.4, "RPBE": -86.9, "spread": 6.7}, "100 °C": {"r²SCAN": -76.4, "PBEsol": -73.8, "RPBE": -71.0, "spread": 5.4}, "400 °C": {"r²SCAN": -45.9, "PBEsol": -44.5, "RPBE": -42.9, "spread": 3.0}}, "log10_of_the_ideal_gas's_pressure_in_bar_that_half_fills_the_lowest_site": {"25 °C": {"r²SCAN": 65.9, "PBEsol": 64.4, "RPBE": 72.7, "spread": 8.3}, "100 °C": {"r²SCAN": 54.0, "PBEsol": 52.7, "RPBE": 59.4, "spread": 6.7}, "400 °C": {"r²SCAN": 32.8, "PBEsol": 32.1, "RPBE": 35.8, "spread": 3.7}}}, "methods_agree_on_the_sign_of": {"solution_energy": true, "activation_energy_of_permeation": true}, "methods'_spread_as_a_%_of_the_activation_energy_of_diffusion": 8, "by_cell": {"cell 1": {"search": "On the potential, 220 starts, 100 shakes of the lower sites and 889 rough paths gave sites at 83 places over 1 Å apart, and 36 saddles. No saddles were found to join 17 of the paths that were refined, which count by their highest points. In its further search for the lowest site, 1502 starts had the guest in a host atom's place, and that atom in a hole beside it.", "solution_energy_eV": {"r²SCAN": 2.76, "PBEsol": 2.6, "RPBE": 3.23}, "activation_energy_of_permeation_eV": {"r²SCAN": 7.82, "PBEsol": 7.47, "RPBE": 7.89}, "activation_energy_of_diffusion_eV": {"r²SCAN": 5.06, "PBEsol": 4.87, "RPBE": 4.66}, "r²SCAN": {"lowest_site": {"neighbours_Å": "Mo 2.82, Mo 2.86, N 2.92, N 2.96, N 3.10, N 3.21, N 3.23, Mo 3.31, Mo 3.35, Mo 3.39, Mo 3.43", "charge_e": -0.06, "cell's_moment_μB": {"with_the_guest": 0.0, "glass_alone": 0.0}, "wavenumbers_per_cm": "77, 144, 207", "partial_volume_Å³": 17.2, "estimated_change_at_a_relaxed_volume_eV": -0.11, "host's_largest_move_Å": "N 3.03", "without_the_guest": "the glass relaxes to another state, at +1.66 eV on the searches' settings, and with only some of those moves to one at -0.22", "atoms_near": "Mo 0.18 -0.65 -2.74; Mo -1.97 -0.66 1.97; N -1.22 -2.34 1.25; N 1.06 2.70 -0.59; N -0.26 0.07 3.09; N 1.51 -1.98 2.02; N 0.76 1.30 -2.86; N 3.18 0.76 0.07; Mo 2.42 1.60 -1.61; N -2.58 1.24 1.68; Mo -2.45 -1.39 -1.81; N -1.74 0.27 -2.85; Mo 2.21 2.33 1.07"}, "highest_saddle": {"neighbours_Å": "Mo 2.30, N 2.39, N 2.42, Mo 2.50, N 2.51", "charge_e": -0.08, "cell's_moment_μB": {"with_the_guest": 0.0, "glass_alone": 0.0}, "wavenumbers_per_cm": "19i, 324, 398", "partial_volume_Å³": 23.3, "estimated_change_at_a_relaxed_volume_eV": -0.24, "host's_largest_move_Å": "Mo 1.83", "without_the_guest": "the glass relaxes to another state, at +1.70 eV on the searches' settings", "atoms_near": "Mo -1.08 2.03 -0.04; N 0.59 -0.02 -2.32; N 1.00 -2.20 0.02; Mo 1.35 -1.18 1.74; N 0.37 0.62 2.40; N -0.54 -1.70 2.26; N -2.93 -0.23 0.08; Mo 0.96 -2.02 -2.05; Mo -2.40 -1.49 1.46; N -1.96 -2.62 -0.25; N 2.83 0.23 1.67; Mo -0.33 1.83 -2.78"}, "total_energies_over_the_lowest_site's_on_the_searches'_settings_eV": {"an_even_sample_of_the_places": [["3 Mo, 4 N", 3.11], ["5 Mo, 5 N", 3.82], ["6 Mo, 5 N", 4.14], ["5 Mo, 3 N", 4.09], ["4 Mo, 4 N", 5.27], ["4 Mo, 3 N", 6.57], ["5 Mo, 6 N", 6.29], ["4 Mo, 3 N", 6.26], ["5 Mo, 5 N", 7.25], ["4 Mo, 4 N", 8.96]], "one_period_of_the_chain": [{"from": "5 Mo, 5 N", "site_eV": 5.57, "jump_Å": 3.3, "through": "3 Mo, 3 N", "converged_saddle_eV": 5.35}, {"from": "5 Mo, 5 N", "site_eV": 3.82, "jump_Å": 0.0, "through": "5 Mo, 5 N", "top_eV": 3.88}, {"from": "5 Mo, 5 N", "site_eV": 3.95, "jump_Å": 3.6, "through": "3 Mo, 2 N", "rough_path's_top_eV": 4.78}, {"from": "1 Mo, 2 N", "site_eV": 2.76, "jump_Å": 0.6, "saddle": "none on the potential"}, {"from": "4 Mo, 4 N", "site_eV": 1.97, "jump_Å": 1.3, "through": "4 Mo", "rough_path's_top_eV": 1.83}, {"from": "4 Mo", "site_eV": 1.67, "jump_Å": 1.8, "through": "1 Mo, 2 N", "rough_path's_top_eV": 3.94}, {"from": "2 Mo, 2 N", "site_eV": 3.44, "jump_Å": 0.2, "through": "1 Mo, 2 N", "top_eV": 3.58}, {"from": "1 Mo, 2 N", "site_eV": 3.21, "jump_Å": 0.4, "through": "2 Mo, 3 N", "top_eV": 3.09}, {"from": "6 Mo, 5 N", "site_eV": 3.05, "jump_Å": 0.4, "through": "5 Mo, 5 N", "top_eV": 3.25}, {"from": "7 Mo, 6 N", "site_eV": 3.21, "jump_Å": 0.1, "through": "8 Mo, 5 N", "top_eV": 3.41}, {"from": "12 Mo, 6 N", "site_eV": 3.21, "jump_Å": 0.4, "through": "9 Mo, 5 N", "top_eV": 3.26}, {"from": "6 Mo, 5 N", "site_eV": 2.35, "jump_Å": 0.1, "through": "5 Mo, 5 N", "top_eV": 2.6}, {"from": "5 Mo, 5 N", "site_eV": 1.92, "jump_Å": 0.4, "through": "12 Mo, 7 N", "top_eV": 2.86}, {"from": "11 Mo, 6 N", "site_eV": 2.96, "jump_Å": 1.5, "through": "2 Mo, 4 N", "rough_path's_top_eV": 4.17}, {"from": "2 Mo, 4 N", "site_eV": 2.72, "jump_Å": 0.0, "through": "2 Mo, 4 N", "top_eV": 3.01}, {"from": "2 Mo, 4 N", "site_eV": 2.62, "jump_Å": 0.0, "through": "3 Mo, 4 N", "top_eV": 2.77}, {"from": "3 Mo, 4 N", "site_eV": 2.36, "jump_Å": 0.1, "through": "3 Mo, 5 N", "top_eV": 3.08}, {"from": "3 Mo, 5 N", "site_eV": 1.58, "jump_Å": 0.0, "through": "2 Mo, 5 N", "top_eV": 2.64}, {"from": "3 Mo, 5 N", "site_eV": 2.31, "jump_Å": 1.7, "through": "3 Mo, 3 N", "top_eV": 2.6}, {"from": "4 Mo, 4 N", "site_eV": 2.52, "jump_Å": 0.2, "through": "4 Mo, 4 N", "top_eV": 2.89}, {"from": "4 Mo, 5 N", "site_eV": 3.0, "jump_Å": 2.6, "through": "3 Mo, 2 N", "rough_path's_top_eV": 4.73}, {"from": "6 Mo, 5 N", "site_eV": 3.62, "jump_Å": 1.3, "through": "4 Mo, 6 N", "top_eV": 4.31}, {"from": "4 Mo, 7 N", "site_eV": 4.19, "jump_Å": 0.5, "through": "3 Mo, 4 N", "top_eV": 4.19}, {"from": "5 Mo, 7 N", "site_eV": 4.05, "jump_Å": 1.5, "through": "6 Mo, 6 N", "rough_path's_top_eV": 5.41}, {"from": "6 Mo, 6 N", "site_eV": 4.2, "jump_Å": 0.1, "through": "5 Mo, 6 N", "converged_saddle_eV": 4.99}, {"from": "5 Mo, 5 N", "site_eV": 5.71, "jump_Å": 0.0, "through": "5 Mo, 5 N", "top_eV": 5.62}]}}}, "cell 2": {"search": "On the potential, 220 starts, 100 shakes of the lower sites and 699 rough paths gave sites at 76 places over 1 Å apart, and 17 saddles. No saddles were found to join 8 of the paths that were refined, which count by their highest points. In its further search for the lowest site, 1537 starts had the guest in a host atom's place, and that atom in a hole beside it.", "solution_energy_eV": {"r²SCAN": 3.49, "PBEsol": 3.57, "RPBE": 3.93}, "no_activation_energy": "DFT converged no saddle at the highest top of the lowest chain. r²SCAN's single point at the potential's structure for that top lies 7.6 eV over the lowest site, in total energy on the searches' settings.", "r²SCAN": {"lowest_site": {"neighbours_Å": "N 2.65, N 2.68, N 2.74, Mo 2.77, Mo 2.84, Mo 2.85, N 2.94, Mo 2.97, N 3.00, Mo 3.23, Mo 3.25, Mo 3.32, Mo 3.33, Mo 3.43, Mo 3.46", "charge_e": -0.11, "cell's_moment_μB": {"with_the_guest": 0.51, "glass_alone": 0.0}, "wavenumbers_per_cm": "163, 202, 270", "partial_volume_Å³": 22.8, "estimated_change_at_a_relaxed_volume_eV": -0.32, "host's_largest_move_Å": "N 1.86", "without_the_guest": "the glass relaxes to another state, at +0.28 eV on the searches' settings, and with only some of those moves to one at -0.28", "atoms_near": "N -1.46 -2.10 -0.71; N 2.34 0.09 1.29; N -2.33 1.12 0.90; Mo -2.64 -0.79 0.23; Mo 2.68 0.63 -0.72; Mo -0.51 2.65 -0.91; N 0.10 -2.22 1.93; Mo 2.01 -1.82 1.22; N -0.03 -0.94 -2.84; N -1.56 1.35 -2.38; N 0.34 2.99 0.95; N 0.20 1.01 3.00; Mo -1.75 0.52 2.67; Mo 1.84 1.82 1.96; N 1.34 -2.96 -0.37; Mo -2.01 -0.95 -2.47; Mo 0.30 1.11 -3.13; N 2.12 0.35 -2.61"}, "total_energies_over_the_lowest_site's_on_the_searches'_settings_eV": {"an_even_sample_of_the_places": [["6 Mo, 4 N", 1.58], ["5 Mo, 3 N", 2.67], ["5 Mo, 5 N", 3.5], ["5 Mo, 5 N", 4.05], ["2 Mo, 4 N", 4.39], ["6 Mo, 5 N", 4.92], ["5 Mo, 4 N", 4.83], ["5 Mo, 4 N", 5.59], ["5 Mo, 3 N", 4.91], ["5 Mo, 3 N", 7.06]]}}}, "cell 3": {"search": "On the potential, 220 starts, 100 shakes of the lower sites and 684 rough paths gave sites at 87 places over 1 Å apart, and 31 saddles. No saddles were found to join 25 of the paths that were refined, which count by their highest points. In its further search for the lowest site, 1547 starts had the guest in a host atom's place, and that atom in a hole beside it.", "solution_energy_eV": {"r²SCAN": 4.22, "PBEsol": 4.02, "RPBE": 4.51}, "no_activation_energy": "DFT converged no saddle at the highest top of the lowest chain. r²SCAN's single point at the potential's structure for that top lies 5.57 eV over the lowest site, in total energy on the searches' settings.", "r²SCAN": {"lowest_site": {"neighbours_Å": "N 2.45, N 2.64, Mo 2.68, N 2.71, Mo 2.72, N 2.79, Mo 3.03, Mo 3.08, Mo 3.14, Mo 3.35, Mo 3.37, Mo 3.42", "charge_e": -0.08, "cell's_moment_μB": {"with_the_guest": 0.0, "glass_alone": 0.0}, "wavenumbers_per_cm": "184, 228, 288", "partial_volume_Å³": 23.2, "estimated_change_at_a_relaxed_volume_eV": -0.34, "host's_largest_move_Å": "N 2.04", "without_the_guest": "the glass relaxes to another state, at +1.19 eV on the searches' settings", "atoms_near": "N 1.15 0.77 2.03; N -0.69 -1.73 1.87; Mo -2.20 0.50 -1.46; N -0.52 1.90 -1.86; Mo -1.06 2.50 -0.02; N 2.64 -0.88 -0.15; N -2.34 -1.55 -0.88; Mo -0.67 -2.19 -1.97; N 2.10 2.08 -0.69; Mo 1.68 -2.45 0.81; Mo -0.02 0.46 -3.11; N -2.91 1.19 0.48; N 0.44 -3.27 -0.49; Mo -1.42 -3.01 0.40; Mo 0.89 -1.04 3.08"}, "total_energies_over_the_lowest_site's_on_the_searches'_settings_eV": {"an_even_sample_of_the_places": [["9 Mo, 5 N", 1.68], ["4 Mo, 6 N", 3.02], ["5 Mo, 2 N", 2.77], ["5 Mo, 5 N", 2.79], ["4 Mo, 6 N", 3.91], ["6 Mo, 4 N", 4.51], ["4 Mo, 3 N", 4.61], ["4 Mo, 1 N", 5.55], ["4 Mo, 2 N", 5.54], ["5 Mo, 2 N", 5.89]]}}}}, "doubts": ["Some of these results are doubtful; see the notes after them."], "notes_on_the_results": {"doubts": ["In cell 1, some or all of the glass's moves at the lowest site lead, without the guest, to a state 0.09 eV lower in r²SCAN. That energy counts from the lower glass, and the values that rest on it are unsure by as much.", "In cell 1, at the lowest site one of the host's N atoms has moved 3.0 Å, to another place. The search can miss lower sites of that sort, and the way to this one wasn't calculated.", "In cell 2, some or all of the glass's moves at the lowest site lead, without the guest, to a state 0.27 eV lower in r²SCAN. That energy counts from the lower glass, and the values that rest on it are unsure by as much.", "In cell 2, at the lowest site one of the host's N atoms has moved 1.9 Å, to another place. The search can miss lower sites of that sort, and the way to this one wasn't calculated.", "In cell 3, at the lowest site one of the host's N atoms has moved 2.0 Å, to another place. The search can miss lower sites of that sort, and the way to this one wasn't calculated.", "The mean activation energies are over only 1 of the 3 cells."]}, "run_times": ["r²SCAN relaxation of the glass alone, in VASP, 3 runs (112 atoms): 520 to 859 s each on 16 vCPUs (AMD EPYC).", "a map of the guest's sites and hops on the learned potential PET-MAD-S 1.6, 3 runs (113 atoms): 3,189 to 8,459 s each on 32 vCPUs (AMD EPYC, Intel Xeon).", "r²SCAN single points, relaxations and vibrations at the guest's sites, in VASP, 8 runs (113 atoms): 516 to 2,046 s each on 32 vCPUs (AMD EPYC, Intel Xeon).", "final r²SCAN single point without spin, in VASP, 12 runs (112 to 113 atoms): 786 to 1,412 s each on 32 vCPUs (AMD EPYC, Intel Xeon).", "final r²SCAN single point with spin, in VASP, 5 runs (112 to 113 atoms): 1,580 to 3,247 s each on 32 vCPUs (AMD EPYC).", "r²SCAN single points with and without spin, in VASP, 9 runs (112 to 113 atoms): 467 to 1,440 s each on 16 vCPUs (AMD EPYC, Intel Xeon).", "final PBEsol single point without spin, in VASP, 12 runs (112 to 113 atoms): 307 to 788 s each on 32 vCPUs (AMD EPYC, Intel Xeon).", "final RPBE single point without spin, in VASP, 12 runs (112 to 113 atoms): 353 to 644 s each on 32 vCPUs (AMD EPYC, Intel Xeon).", "r²SCAN relaxation of the glass with its guest taken out, in VASP, 41 runs (112 atoms): 626 to 3,096 s each on 16 vCPUs (AMD EPYC, Intel Xeon).", "r²SCAN single points, saddles and vibrations along the guest's chains of hops, in VASP, 3 runs (113 atoms): 10,142 to 13,850 s each on 32 vCPUs (AMD EPYC, Intel Xeon).", "the guest in the host's atoms' places, on the learned potential PET-MAD-S 1.6, 3 runs (113 atoms): 2,706 to 4,837 s each on 32 vCPUs (AMD EPYC, Intel Xeon).", "r²SCAN single points of the guest's gas or crystal, in VASP (1 atoms): 42 s on 16 vCPUs (AMD EPYC).", "PBEsol single points of the guest's gas or crystal, in VASP (1 atoms): 31 s on 16 vCPUs (AMD EPYC).", "RPBE single points of the guest's gas or crystal, in VASP (1 atoms): 34 s on 16 vCPUs (AMD EPYC)."]}